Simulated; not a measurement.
{"formula": "MnAl2I2Cl6", "space_group": "C2/m", "property": "refractive index and optical absorption", "method": {"name": "r²SCAN+U+rVV10 by independent particles, moved to HSE06's gap, without excitons, local fields, phonons or spin–orbit coupling", "program": "dft", "known_error": "We have no test on magnets, and in our tests on 54 other crystals with direct gaps over 1.2 eV, it missed the refractive index measured below the gap by 3% on average."}, "notes": ["In a magnet one shift for all transitions is crude, and those within an ion's own shell, which colour many such crystals, are missing. Local fields would lower the index and the absorption most for light polarised perpendicular to its chains. If p, d or f levels of I form a band edge, spin–orbit coupling mixes them, which can brighten a weak or forbidden transition, though not one that parity forbids, and can shrink the spread between polarisations.", "Spin–orbit coupling, which is left out, narrows the band gap by an estimated 0.16 eV, and may move the onsets by as much.", "The onsets share the error of HSE06's gap. We have no test on such salts of divalent manganese, and in our tests on ten ionic halides without moments, to which it gave 4 to 6 eV, HSE06 was 1.1 to 2.6 eV narrower than the measured band gap.", "The remaining notes are on the crystal's structure and ground state.", "In our tests on five chlorides and bromides, the gap in r²SCAN with a U was up to 1.5 eV too narrow.", "With spin–orbit coupling a gap in r²SCAN+U+rVV10 is usually too narrow, so it needn't be nearer the real one than the gap without.", "r²SCAN+U+rVV10 can choose the wrong magnetic order, or give one to a crystal that really has none."], "caution": "The crystal's structure or ground state is in some doubt; see the notes after the results.", "structure": {"cell": {"a": 12.309, "b": 8.647, "c": 6.562, "beta": 99.09}, "sites": [["Mn", "2a", 0, 0, 0], ["Al", "4i", 0.1889, 0, 0.6912], ["I", "4i", 0.2, 0, 0.3076], ["Cl", "4i", 0.3533, 0, 0.8386], ["Cl", "8j", 0.0919, 0.1914, 0.7845]], "relaxed_in": "r²SCAN+U+rVV10 (U = 1.7 eV on Mn)", "starting_structure": "a calculated one from the Open Quantum Materials Database"}, "values": {"refractive_index_at_long_wavelengths": 1.75, "electronic_permittivity": 3.05, "refractive_index_at_589_nm": 1.78, "refractive_index_at_589_nm_by_polarisation": {"along b": 1.71, "along a": 1.77, "perpendicular to the ab plane": 1.85}, "birefringence_at_long_wavelengths": 0.124, "birefringence_at_589_nm": 0.139, "abbe_number": 34, "onset_of_direct_absorption_at_1_per_μm_eV": 5.16, "onset_above_band_gap_eV": 0.42, "onset_of_direct_absorption_at_10_per_μm_eV": 5.68, "direct_absorption_at_589_nm_per_μm": 0, "efficiency_of_an_ideal_solar_cell_0.5_μm_thick_by_direct_absorption_percent": 0.0}, "ground_state": {"method": "r²SCAN+U+rVV10", "program": "dft", "energy_above_hull_meV_per_atom": 71, "magnetic_order": "antiferromagnetic"}, "notes_on_the_results": {"notes": ["Every transition is moved up by 0.72 eV, which makes the least direct gap 4.74 eV, as in HSE06. That is also its band gap, to within 0.02 eV.", "The transition across r²SCAN+U+rVV10's least direct gap is forbidden or nearly so: its Kane energy 2|p|²/m is under 0.01 eV. The first transition at that point whose mean Kane energy is 1 eV or more lies 1.77 eV higher.", "Direct absorption that is under 1 per μm, but can still matter in a thick piece, begins at the least direct gap of 4.74 eV.", "Some polarisation reaches 1 per μm at 4.98 eV, and at 5.22 eV all of them do, a spread of 0.24 eV. The first polarisation lies at 41° from a and the last along b, 90° apart. In between, the strongest absorption falls back to 0.91 per μm, at 5.06 eV.", "Up to 12 eV, the mean ε₂, smoothed by 0.1 eV, has peaks of 4.3 at 8.2 eV and 5.1 at 10.2 eV.", "The remaining notes are on the crystal's structure and ground state.", "The crystal's relaxation moved far from the starting structure."]}, "run_times": {"this_property": ["HSE06 single point with band energies (22 atoms, 12 k-points, bands at 5 k-points, spin-polarised): 56 s on 32 vCPUs (Intel Xeon).", "r²SCAN+U+rVV10 single point with independent-particle optics (22 atoms, 72 k-points, 227 bands, k·p interpolation between the k-points, spin-polarised): 2.7 min on 16 vCPUs (Intel Xeon).", "r²SCAN+U+rVV10 single point with independent-particle optics (22 atoms, 72 k-points, 1 k-point for the optics, 67 empty bands, spin-polarised): 80 s on 16 vCPUs (Intel Xeon).", "Together these used 95 vCPU-minutes."]}}